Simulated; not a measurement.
{"formula": "Sr2AgUS5", "space_group": "Cmc2_1", "property": "orbital make-up of the electronic states", "method": {"name": "r²SCAN+rVV10, with Löwdin's projections of the states", "program": "our DFT code", "known_error": "In our tests on 61 crystals, our DFT code and VASP agreed within 0.05 eV on a centre and 1 point on a share nine times in ten, but another choice of orbitals often changes a share by 10 to 60% of itself, and typically moves a centre by 0.1 eV, or by 0.3 for an early metal's d and 0.7 for a metal's p."}, "notes": ["Our DFT code projects the states on free atoms' orbitals, made orthogonal by Löwdin's method, and our own script averages over energy, so counts and shares are approximate.", "A shell's centre is the mean energy of the middle 80% of its filled states, over all its element's atoms, and its marks are the means around their 10% and 90% points. Its count includes its share of the bonds, so a formally empty shell has one too.", "Energies are from the valence-band top, and states are counted down to −12 eV, or −17 for U 6d and S 3p. A shell may have gaps between its marks, so its centre is a mean and needn't be a level. Weight in a distant band can pull a mark far out, and the centre too.", "In reality the 5f states of U are much changed by spin–orbit coupling and by correlation, which are left out, so their figures are only a rough guide.", "The shares of the highest filled and the lowest empty state are means over any states that are degenerate with them. Those within 0.3 eV can differ, since a flatter band nearby can outweigh that state.", "The rest of the states lies in shells that aren't named, such as most elements' outer s, or in no orbital, as between the atoms. Most metals' empty p shells aren't projected on, so their neighbours' counts and shares take in part of that weight.", "The empty d shell of Sr is projected on for the shares, and not for the counts.", "The d shells of Sr and U are wide enough to take in part of the neighbours' states, so their weight in the filled states can be too high.", "The remaining notes are on the crystal's structure and ground state.", "A partly filled 5f shell has several states in r²SCAN, and a calculation can end in one that is up to 0.1 eV per atom above the lowest, with another gap and another ranking of the magnetic orders.", "The ground state's moments on uranium are the spins alone, without the orbital moments that spin–orbit coupling brings. The real moments on uranium, and their order, may be quite different, or they may vanish.", "r²SCAN puts the filled 5f levels of uranium too high and the empty ones too low, so the real gap may be much wider than r²SCAN's.", "With spin–orbit coupling a gap in r²SCAN+rVV10 is usually too narrow, so it needn't be nearer the real one than the gap without.", "r²SCAN+rVV10 can choose the wrong magnetic order, or give one to a crystal that really has none."], "caution": "The crystal's structure or ground state is in some doubt; see the notes after the results.", "values": {"filled_shells": {"Ag 4d": {"electrons_per_atom": 9.8, "centre_eV": -3.47, "lower_mark_eV": -4.5, "upper_mark_eV": -1.2}, "U 6d": {"electrons_per_atom": 2.7, "centre_eV": null, "lower_mark_eV": null, "upper_mark_eV": -2.0}, "U 5f": {"electrons_per_atom": 2.8, "centre_eV": -1.31, "lower_mark_eV": -2.9, "upper_mark_eV": -0.5}, "S 3p": {"electrons_per_atom": 4.8, "centre_eV": -2.5, "lower_mark_eV": -4.3, "upper_mark_eV": -0.9}}, "shares_within_0.3_eV_of_the_valence_band_top_percent": {"S 3p": 56, "Ag 4d": 21, "U 5f": 12, "Sr 4d": 4, "U 6d": 4, "the rest": 3}, "shares_within_0.3_eV_of_the_conduction_band_bottom_percent": {"U 5f": 84, "S 3p": 9, "U 6d": 3, "Sr 4d": 2, "Ag 4d": 1, "the rest": 2}, "shares_of_the_highest_filled_state_percent": {"S 3p": 55, "Ag 4d": 22, "U 5f": 15, "Sr 4d": 4, "U 6d": 4, "the rest": 1}, "shares_of_the_lowest_empty_state_percent": {"U 5f": 79, "U 6d": 9, "S 3p": 6, "Sr 4d": 3, "Ag 4d": 1, "the rest": 3}}, "structure": {"cell": {"a": 4.081, "b": 17.143, "c": 12.458}, "sites": [["Ag", "4a", 0, 0.0571, 0], ["Sr", "4a", 0, 0.381, 0.1314], ["Sr", "4a", 0, 0.4017, 0.7665], ["U", "4a", 0, 0.2897, 0.4261], ["S", "4a", 0, 0.0033, 0.6778], ["S", "4a", 0, 0.1395, 0.4426], ["S", "4a", 0, 0.205, 0.0666], ["S", "4a", 0, 0.2207, 0.7847], ["S", "4a", 0, 0.4337, 0.3849]], "relaxed_in": "r²SCAN+rVV10", "starting_structure": "a calculated one from the Alexandria database"}, "ground_state": {"method": "r²SCAN+rVV10", "program": "our DFT code", "energy_above_hull_meV_per_atom": 13, "magnetic_order": "antiferromagnetic"}, "notes_on_the_results": {"notes": ["Part of U 6d lies far down, among the s bands, which pull its lower mark down to −12.6 eV, and can pull its centre too, which comes out at −5.01 eV, so neither is given as a value.", "The remaining notes are on the crystal's structure and ground state.", "The ground state's band edges weren't searched for again with spin–orbit coupling, so its gap with that may be too wide."]}, "run_times": {"this_property": ["Our DFT code, r²SCAN+rVV10 single point with density of states, 2 runs (36 atoms, 48 k-points, 245-point k-mesh for the density of states, spin-polarised): 13 min each on 16 vCPUs (Intel Xeon).", "Of these, the runs added for the analysis of the shells (methods run: r²SCAN+rVV10) used 3.4 vCPU-hours.", "Of these, the runs added for the analysis of the band edges (methods run: r²SCAN+rVV10) used 3.4 vCPU-hours.", "A calculation may also rest on runs that weren't added for it."]}}